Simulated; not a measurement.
{"formula": "CsAuBr3", "space_group": "I4/mmm", "property": "large polarons", "method": {"name": "r²SCAN+rVV10, by Fröhlich's model and Feynman's solution of it, from the band masses, the Born charges and the vibrations at Γ, with the response to a field in r²SCAN", "program": "dft", "known_error": "In our tests on six simple semiconductors and halides, the electrons' coupling lay within 20% of the value that follows from measurements in five (listed by Devreese, arXiv:cond-mat/0004497) and was half of it in CuCl (whose measured phonon we took from memory), and holes, edges of d or f bands and compounds of Pb, Bi or Po weren't tested."}, "notes": ["Spin–orbit coupling is left out. Where an edge is made of the levels of Au or Br, other than s levels, it can change that carrier's mass severalfold, and the other values change with the mass.", "Masses are in electron masses, at the polar phonons' energy from each band edge, and α is the Fröhlich coupling. The model leaves out short-range forces, which can trap a carrier whatever its α.", "Here k is in the reciprocal vectors of the cell that is given."], "caution": "Some of these results are doubtful; see the notes after them.", "values": {"electron_frohlich_coupling": null, "electron_polaron_binding_meV": null, "electron_polaron_mass_m_e": null, "hole_frohlich_coupling": null, "hole_polaron_binding_meV": null, "hole_polaron_mass_m_e": null, "mean_longitudinal_polar_phonon_meV": null}, "structure": {"cell": {"a": 7.677, "c": 11.26}, "sites": [["Cs", "4d", 0, 0.5, 0.25], ["Au", "2a", 0, 0, 0], ["Au", "2b", 0, 0, 0.5], ["Br", "4e", 0, 0, 0.2174], ["Br", "8h", 0.2704, 0.2704, 0]], "relaxed_in": "r²SCAN+rVV10", "starting_structure": "a calculated one from the Materials Project"}, "ground_state": {"method": "r²SCAN+rVV10", "program": "dft", "energy_above_hull_meV_per_atom": 0, "magnetic_order": "none"}, "notes_on_the_results": {"notes": ["A polar vibration is so soft that the coupling depends on small errors in the forces. The lowest polar one lies at 42 cm⁻¹, and its kinetic energy is 71% Cs and 19% Au. Adding (2.5 meV)² to the square of each vibration's energy changes the coupling by more than our limit of 8%.", "ε∞ is 12.51 and ε₀ is 16.7, and 1/ε∞ − 1/ε₀, as a mean over directions, is 0.0254. The longitudinal polar modes that screen most lie between 6 and 12 meV. Of all this, only ε∞ counts as a value.", "Electrons, at a point near k = (0.49, 0, 0.08): the conductivity mass is 0.14, and α uses ⟨√m⟩² = 0.20. Summed over the polar modes, α is 0.62, and with a mean phonon of 8 meV the length √(ħ/2mω) is 47.9 Å. The polaron is bound by 5.2 meV, and its mass is 0.16. With the band's anisotropy, the coupling is taken to add to the polaron's mass as α = 0.83 would in a round band. By direction and band, the masses run from about 0.057 to 2.7 or more, so one mass stands for them only roughly. At 0.23 Å⁻¹ from this edge the band is still within 0.01 eV of it, where even the heaviest fitted mass would put it 0.08 eV away. So the band is flatter along that way than the model takes it to be, or has another valley there, and these carriers' values are rough. None of these numbers for the electrons counts as a value, since they rest on that soft vibration.", "Holes, at a point near k = (0.4, 0, 0): the conductivity mass is 0.14, and α uses ⟨√m⟩² = 0.20. Summed over the polar modes, α is 0.57, and with a mean phonon of 8 meV the length √(ħ/2mω) is 47.9 Å. The polaron is bound by 4.7 meV, and its mass is 0.16. With the band's anisotropy, the coupling is taken to add to the polaron's mass as α = 0.67 would in a round band. By direction and band, the masses run from about 0.062 to 0.91 or more, so one mass stands for them only roughly. None of these numbers for the holes counts as a value, since they rest on that soft vibration.", "With so narrow a calculated gap, ε∞ and a light band's mass can be far off, and the polarons' values with them.", "The remaining notes are on the crystal's structure and ground state.", "In r²SCAN+rVV10, a gap as narrow as this crystal's is often half the real one, or less."]}, "run_times": {"this_property": ["r²SCAN+rVV10 finite-difference Γ-point phonons with their ground state (10 atoms, 5×5×5 k-mesh): 59 s on 16 vCPUs (AMD EPYC).", "r²SCAN DFPT permittivity and Born charges with their ground state (10 atoms, 5×5×5 k-mesh, 14×14×14 k-mesh for the density and further k-points of its own for the field's response): 69 s on 16 vCPUs (AMD EPYC).", "r²SCAN+rVV10 single point with band energies, 2 runs (10 atoms, 75 k-points): 9 s (bands at 98 k-points) and 19 s (bands at 197 k-points) on 16 vCPUs (AMD EPYC).", "r²SCAN+rVV10 single point with band energies (10 atoms, 75 k-points, bands at 1 k-point): 7 s on 4 vCPUs (AMD EPYC).", "Together these used 42 vCPU-minutes."]}}